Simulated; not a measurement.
{"formula": "BaGaF5", "space_group": "C2/c", "property": "refractive index and optical absorption", "method": {"name": "r²SCAN by independent particles, moved to HSE06's gap, without excitons, local fields, phonons or spin–orbit coupling", "program": "dft", "known_error": "In our tests on 54 crystals with direct gaps over 1.2 eV, it missed the refractive index measured below the gap by 3% on average, while Abbe numbers were about a quarter too high, and absorption near the edge was often only half the measured."}, "notes": ["The onsets rest on HSE06's gap, which is too narrow in such halides, and leave out excitons, which lower a real edge and so take back part of that error. In our tests on five, that gap lay from 1.5 eV under the measured edge of absorption to 0.3 above it.", "The remaining notes are on the crystal's structure and ground state.", "The gap of a halide in r²SCAN is typically 25 to 35% too narrow, by our tests."], "caution": "The crystal's structure or ground state is in some doubt; see the notes after the results.", "structure": {"cell": {"a": 9.609, "b": 6.999, "c": 7.968, "beta": 114.62}, "sites": [["Ba", "4e", 0, 0.4522, 0.25], ["Ga", "4a", 0, 0, 0], ["F", "4e", 0, 0.0543, 0.25], ["F", "8f", 0.0187, 0.2666, 0.9753], ["F", "8f", 0.2084, 0.0256, 0.6073]], "relaxed_in": "r²SCAN", "starting_structure": "a guess, made by putting other elements into a structure that a learned potential had relaxed, and scaling its cell"}, "values": {"refractive_index_at_long_wavelengths": 1.43, "electronic_permittivity": 2.03, "refractive_index_at_589_nm": 1.43, "birefringence_at_long_wavelengths": 0.001, "birefringence_at_589_nm": 0.001, "abbe_number": 95, "onset_of_direct_absorption_at_1_per_μm_eV": 8.71, "onset_above_band_gap_eV": 0.39, "onset_of_direct_absorption_at_10_per_μm_eV": 9.3, "direct_absorption_at_589_nm_per_μm": 0, "efficiency_of_an_ideal_solar_cell_0.5_μm_thick_by_direct_absorption_percent": 0.0}, "ground_state": {"method": "r²SCAN", "program": "dft", "energy_above_hull_meV_per_atom": 82, "magnetic_order": "none"}, "notes_on_the_results": {"notes": ["Every transition is moved up by 1.44 eV, which makes the least direct gap 8.32 eV, as in HSE06. That is also its band gap.", "The transition across r²SCAN's least direct gap, at Γ, is forbidden or nearly so: its Kane energy 2|p|²/m is under 0.01 eV. The first transition at that point whose mean Kane energy is 1 eV or more lies 0.33 eV higher.", "Direct absorption that is under 1 per μm, but can still matter in a thick piece, begins at the least direct gap of 8.32 eV.", "Some polarisation reaches 1 per μm at 8.65 eV, and at 8.99 eV all of them do, a spread of 0.34 eV. The first polarisation lies at 4° from c and the last perpendicular to the bc plane, 85° apart.", "Up to 15 eV, the mean ε₂, smoothed by 0.1 eV, has peaks of 1.1 at 10.0 eV, 1.8 at 12.6 eV and 1.9 at 14.2 eV.", "The remaining notes are on the crystal's structure and ground state.", "Started from a learned potential's guess instead, DFT relaxes the crystal into another form, with space group C2/c and 14.34 Å³ per atom, which is 4 meV per atom lower.", "The crystal lies 82 meV per atom above another structure of this formula, a measured one (COD 1529817) in space group P2_12_12_1."]}, "run_times": {"this_property": ["HSE06 single point with band energies (14 atoms, 30 k-points, bands at 5 k-points): 20 s on 16 vCPUs (Intel Xeon).", "r²SCAN single point with independent-particle optics (14 atoms, 75 k-points, 125 bands, k·p interpolation between the k-points): 1.7 min on 4 vCPUs (Intel Xeon).", "r²SCAN single point with independent-particle optics (14 atoms, 75 k-points, 1 k-point for the optics, 46 empty bands): 11 s on 4 vCPUs (AMD EPYC).", "Together these used 13 vCPU-minutes."]}}